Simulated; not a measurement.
{"formula": "Al2CTe", "space_group": "I-42d", "property": "effective masses", "method": {"name": "r²SCAN without spin–orbit coupling or phonons, as the bare bands' conductivity masses, averaged over each edge's carriers at 300 K", "program": "The DFT code and BoltzTraP2 26.3.1", "known_error": "In our tests against HSE06 with spin–orbit coupling, r²SCAN's mean masses were 8% off for the electrons of 12 semiconductors and 13% off for the holes of nine, which were mostly too light."}, "notes": ["A carrier's mass is the harmonic mean over directions.", "The distance to the next band is the least at one k-point, among the states within 0.1 eV of the edge.", "Spin–orbit coupling on its heavy atoms can change the masses markedly.", "The remaining notes are on the crystal's structure and ground state.", "With spin–orbit coupling a gap in r²SCAN is usually too narrow, so it needn't be nearer the real one than the gap without."], "caution": "The crystal's structure or ground state is in some doubt; see the notes after the results.", "values": {"electron_mass_mₑ": 0.31, "electron_masses_by_direction_mₑ": {"in the ab plane": 0.25, "along c": 0.55}, "electron_density_of_states_mass_mₑ": 0.32, "effective_density_of_conduction_states_at_300_K_per_cm3": 4.6e+18, "conduction_bottom_at": "Γ", "distance_to_the_next_conduction_band_eV": 1.03, "hole_mass_mₑ": 0.77, "hole_masses_by_direction_mₑ": {"in the ab plane": 0.84, "along c": 0.65}, "hole_density_of_states_mass_mₑ": 2.4, "effective_density_of_valence_states_at_300_K_per_cm3": 9.1e+19, "valence_top_at": "Γ", "distance_to_the_next_valence_band_eV": 0.0}, "structure": {"cell": {"a": 5.453, "c": 10.042}, "sites": [["Al", "8d", 0.1352, 0.25, 0.125], ["C", "4a", 0, 0, 0], ["Te", "4b", 0, 0, 0.5]], "relaxed_in": "r²SCAN", "starting_structure": "a calculated one from the Alexandria database"}, "ground_state": {"method": "r²SCAN", "program": "dft", "energy_above_hull_meV_per_atom": 103, "magnetic_order": "none"}, "notes_on_the_results": {"notes": ["The remaining notes are on the crystal's structure and ground state.", "Without spin–orbit coupling, a narrow gap in r²SCAN of a compound of Sb, Te, Hg or Tl can be too wide as well as too narrow."]}, "run_times": {"this_property": ["r²SCAN single point with band energies (8 atoms, 75 k-points, bands at 46 k-points): 9 s on 4 vCPUs (AMD EPYC).", "r²SCAN single point with band energies, 5 runs (8 atoms, 75 k-points): from 5 s (bands at 320 k-points) to 10 s (bands at 263 k-points) on 16 vCPUs (AMD EPYC), summing to 39 s.", "BoltzTraP2, band interpolation and Boltzmann transport (8 atoms, 4 bands, 759 irreducible k-points): 31 s on 4 vCPUs (Intel Xeon).", "Together these used 13 vCPU-minutes."]}}